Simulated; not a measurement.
{"material": "Zr₂Rh on c-BN(110)", "family": "contacts to nitride semiconductors", "design": {"semiconductor": "c-BN", "face": "(110)", "contact": "Zr2Rh"}, "name": "Zr₂Rh on c-BN(110)", "semiconductor": "c-BN", "semiconductor_face": "(110)", "contact": "Zr2Rh", "contact_structure": "relaxed from COD 1524522", "contact_space_group": "I4/mcm", "spin": "none, so any magnetic order is left out", "terminating_element": null, "segregated_element": null, "method": "Periodic cells of alternating semiconductor and contact, each with two interfaces and its own orientation of the contact, which takes the strain. The learned potential PET-MAD chose each cell's endings and arrangement. Our DFT code then relaxed all but the semiconductor's middle in r²SCAN (PAW, 480 eV). A barrier joins r²SCAN's Fermi level to the bulk's HSE06 band edges through the electrostatic potential in that middle, with spin–orbit coupling in the valence edge. It and the interface energy are means of the cell's two interfaces. The interface energy is against the bulk semiconductor and the strained contact, whose strain energy is the learned potential's, at the chemical potentials given, which are in the middle of any range that is left free, and against the pure element for any added atoms. That with no reservoir has each cell at the potentials that favour it least, of those that the two crystals allow. A relaxation has settled once its forces are under 0.12 eV/Å and the next step promises under 0.03 eV, or once they are under 0.35 eV/Å and two steps have gained under 0.03 eV.", "check_against_measurements": {"summary": "This method failed its comparison with measurements on such contacts. Against published electron barriers of 13 contacts on GaN and AlN, it was 1.16 eV off (root mean square), though studies of n-type and p-type layers differ by more than that among themselves. Within one study, the difference between two contacts was 1.00 eV off, which is worse than the 0.42 eV of predicting none. AlGaN₂, BN, most compounds and interface energies are unchecked. That comparison came before the search was made to favour stoichiometric faces, and a rerun of most of its cases was still worse than predicting none. The calculated gaps of GaN and AlN are 3.15 and 5.61 eV, against a measured 3.43 (Liu et al., MRS Proceedings) and 6.02 (Physical Review B 82, 075208, 2010). So these values are this method's, and aren't known to be a real contact's.", "properties": {}}, "notes": ["every interface is clean and at 0 K; the search lets the outer 3 to 4 Å of each crystal mix, which for a reactive metal can take up most or all of the contact, as that may be only 11 Å thick", "the search is short and can miss the lowest arrangement, and the barriers have no image lowering or band bending", "the k-mesh is shifted to leave out the zone's centre, so states at a band's very edge aren't sampled; a negative barrier means that the Fermi level lies in the band, and its size is rough", "VASP supplied the band edges' small steps from the k-mesh to the true extrema, and the spin–orbit shift", "in choosing the cells, any more or less N than a stoichiometric face has was priced at whichever end of the semiconductor's range of chemical potentials favours it least"], "electron_barrier_eV": 3.19, "hole_barrier_eV": 2.59, "hse06_band_gap_eV": 5.78, "interface_energy_J_per_m2": 2.57, "interface_energy_with_no_reservoir_J_per_m2": 2.92, "values_are": "means over the cells", "cells_without_a_result": 0, "barrier_standard_error_eV": 0.19, "barrier_standard_error_is": "from the 0.27 eV by which such a contact's cells usually scatter", "chemical_potentials_against_the_elements_eV": {"B": -1.32, "N": -1.32, "Zr": -0.44, "Rh": -0.89}, "cells": [{"contact_face": "(101)", "contact_strains_percent": [2.8, -3.6], "area_angstrom2": 55.4, "formula": "B88N90Rh12Zr24", "electron_barrier_eV": 3.27, "hole_barrier_eV": 2.52, "interface_energy_J_per_m2": 2.36, "k_mesh": [4, 4, 1], "largest_force_eV_per_angstrom": 0.343, "relaxation_settled": true, "thickest_mixed_layer_angstrom": 0.0, "contact_atoms": 36, "contact_atoms_over_3.6_angstrom_from_the_semiconductors": 24, "structure_from_the_learned_potential": {"lattice_angstrom": [[5.11, 3.613, 0.0], [-5.11, 7.227, 0.0], [0.789, 1.892, 32.274]], "species": ["Zr", "Zr", "Rh", "Rh", "Zr", "Zr", "Zr", "Zr", "Rh", "Rh", "Zr", "Zr", "N", "N", "N", "N", "N", "B", "N", "B", "B", "B", "B", "B", "B", "N", "N", "N", "N", "N", "B", "B", "B", "N", "B", "B", "N", "N", "N", "N", "B", "N", "B", "B", "N", "B", "B", "B", "B", "B", "N", "B", "N", "N", "B", "B", "N", "N", "N", "B", "B", "B", "B", "N", "B", "N", "B", "N", "N", "N", "N", "N", "N", "N", "N", "N", "N", "B", "B", "B", "B", "B", "B", "N", "N", "N", "N", "N", "N", "B", "B", "B", "B", "B", "B", "N", "N", "N", "N", "N", "N", "B", "B", "B", "B", "B", "B", "N", "N", "N", "N", "N", "N", "B", "B", "B", "B", "B", "B", "N", "N", "N", "N", "N", "N", "B", "B", "B", "B", "B", "B", "N", "N", "N", "N", "N", "N", "B", "B", "B", "B", "B", "B", "B", "B", "N", "B", "N", "N", "B", "N", "B", "N", "B", "N", "B", "B", "N", "N", "B", "B", "N", "N", "N", "B", "N", "B", "B", "N", "N", "N", "B", "N", "B", "B", "B", "B", "N", "N", "B", "B", "N", "B", "N", "B", "B", "N", "N", "N", "N", "Zr", "Rh", "Zr", "Rh", "Zr", "Zr", "Zr", "Zr", "Rh", "Rh", "Zr", "Zr", "Zr", "Zr", "Rh", "Rh", "Zr", "Zr", "Zr", "Zr", "Rh", "Rh", "Zr", "Zr"], "cartesian_positions_angstrom": [[-0.726, 8.109, -14.06], [-0.781, 2.601, -13.642], [-1.476, 5.394, -13.554], [3.704, 3.633, -13.429], [-3.836, 6.957, -13.309], [1.257, 5.083, -13.298], [2.071, 2.401, -11.731], [2.109, 7.473, -11.551], [-0.017, 9.158, -11.447], [-0.29, 4.085, -11.378], [-1.308, 6.842, -11.328], [4.018, 4.895, -10.482], [2.429, 6.32, -9.698], [0.126, 2.792, -9.672], [2.61, 2.724, -9.572], [-2.535, 6.258, -9.528], [-0.07, 6.264, -9.517], [-3.862, 5.548, -9.51], [-0.008, 9.986, -9.508], [-1.246, 9.133, -9.493], [-1.294, 5.397, -9.442], [1.326, 1.95, -9.423], [1.223, 5.583, -9.402], [2.539, 7.175, -8.343], [0.007, 3.587, -8.327], [1.263, 8.114, -8.32], [-1.277, 8.118, -8.308], [1.272, 4.519, -8.316], [-1.292, 4.43, -8.298], [1.291, 0.905, -8.299], [-2.548, 7.22, -8.297], [-0.016, 7.232, -8.275], [2.571, 3.636, -8.273], [3.835, 4.475, -8.257], [-0.008, 0.043, -8.248], [-1.282, 1.796, -7.038], [0.004, 2.697, -7.04], [2.537, 6.311, -7.039], [-2.546, 6.313, -7.022], [-0.011, 6.316, -7.011], [-3.83, 5.418, -7.0], [0.012, 9.932, -7.011], [-1.28, 5.394, -6.993], [-1.279, 9.043, -6.994], [2.546, 2.711, -7.01], [1.283, 1.805, -6.987], [1.27, 5.416, -6.994], [-0.001, 3.605, -5.747], [-2.561, 3.604, -5.743], [-0.0, 7.222, -5.727], [1.277, 8.123, -5.749], [-2.553, 7.224, -5.738], [-1.275, 8.127, -5.745], [-1.283, 4.503, -5.739], [2.561, 3.618, -5.73], [0.001, 0.0, -5.727], [1.273, 4.51, -5.744], [1.279, 0.898, -5.735], [3.834, 4.518, -5.743], [-1.27, 9.032, -4.465], [-1.28, 5.418, -4.465], [-3.83, 5.416, -4.469], [-1.275, 1.804, -4.472], [-2.556, 6.318, -4.471], [1.28, 5.418, -4.467], [-0.003, 2.707, -4.472], [1.277, 1.813, -4.466], [2.562, 2.703, -4.467], [2.555, 6.314, -4.472], [-0.001, 6.312, -4.464], [0.004, 9.93, -4.464], [1.278, 8.13, -3.194], [1.278, 0.903, -3.194], [3.832, 4.517, -3.194], [-1.278, 4.517, -3.194], [-1.278, 8.13, -3.194], [1.278, 4.517, -3.194], [-2.555, 7.227, -3.194], [2.555, 3.613, -3.194], [0.0, 3.613, -3.194], [0.0, 7.227, -3.194], [-5.11, 7.227, -3.194], [-2.555, 3.613, -3.194], [-2.555, 6.323, -1.916], [2.555, 2.71, -1.916], [0.0, 2.71, -1.916], [0.0, 6.323, -1.916], [0.0, 9.936, -1.916], [2.555, 6.323, -1.916], [-1.278, 9.033, -1.916], [-1.278, 1.807, -1.916], [1.278, 5.42, -1.916], [-3.832, 5.42, -1.916], [1.278, 1.807, -1.916], [-1.278, 5.42, -1.916], [-1.278, 8.13, -0.639], [3.832, 4.517, -0.639], [1.278, 4.517, -0.639], [1.278, 8.13, -0.639], [1.278, 0.903, -0.639], [-1.278, 4.517, -0.639], [-5.11, 7.227, -0.639], [0.0, 3.613, -0.639], [-2.555, 3.613, -0.639], [-2.555, 7.227, -0.639], [2.555, 3.613, -0.639], [0.0, 7.227, -0.639], [0.0, 9.936, 0.639], [0.0, 2.71, 0.639], [2.555, 6.323, 0.639], [-2.555, 6.323, 0.639], [2.555, 2.71, 0.639], [0.0, 6.323, 0.639], [1.278, 1.807, 0.639], [1.278, 5.42, 0.639], [-1.278, 5.42, 0.639], [-1.278, 9.033, 0.639], [-1.278, 1.807, 0.639], [-3.832, 5.42, 0.639], [1.278, 0.903, 1.916], [1.278, 4.517, 1.916], [-1.278, 4.517, 1.916], [-1.278, 8.13, 1.916], [3.832, 4.517, 1.916], [1.278, 8.13, 1.916], [2.555, 3.613, 1.916], [-2.555, 3.613, 1.916], [0.0, 7.227, 1.916], [-5.11, 7.227, 1.916], [0.0, 3.613, 1.916], [-2.555, 7.227, 1.916], [2.555, 2.71, 3.194], [2.555, 6.323, 3.194], [0.0, 6.323, 3.194], [0.0, 9.936, 3.194], [0.0, 2.71, 3.194], [-2.555, 6.323, 3.194], [-1.278, 1.807, 3.194], [-1.278, 5.42, 3.194], [-3.832, 5.42, 3.194], [1.278, 1.807, 3.194], [1.278, 5.42, 3.194], [-1.278, 9.033, 3.194], [0.006, 7.232, 4.46], [-0.0, 3.615, 4.466], [-1.278, 8.126, 4.466], [2.553, 3.615, 4.465], [1.284, 8.129, 4.469], [3.83, 4.511, 4.469], [-2.55, 3.616, 4.467], [1.274, 0.898, 4.47], [-0.001, -0.006, 4.472], [-1.276, 4.519, 4.48], [-2.552, 7.228, 4.473], [1.279, 4.517, 4.479], [-1.282, 9.035, 5.724], [1.272, 1.793, 5.723], [0.006, 6.315, 5.73], [0.001, 2.709, 5.738], [-1.284, 1.806, 5.729], [-1.27, 5.43, 5.736], [2.567, 6.326, 5.748], [-0.006, 9.918, 5.747], [2.541, 2.702, 5.745], [1.293, 5.426, 5.74], [-2.542, 6.318, 5.759], [-3.821, 5.414, 5.769], [0.028, 7.264, 6.965], [1.286, 8.089, 6.993], [-3.845, 8.058, 7.008], [-1.267, 8.128, 7.0], [0.006, 3.631, 7.007], [3.814, 4.494, 7.014], [2.55, 3.598, 7.018], [5.088, 3.582, 7.024], [-2.548, 3.632, 7.033], [-2.55, 7.196, 7.052], [1.296, 4.494, 7.047], [-1.262, 4.532, 7.068], [1.231, 1.817, 8.112], [-1.232, 5.615, 8.172], [0.02, 2.676, 8.216], [-1.305, 9.123, 8.214], [0.065, 6.343, 8.226], [-1.229, 1.847, 8.228], [1.321, 5.498, 8.25], [2.599, 6.315, 8.322], [2.472, 2.576, 8.32], [-0.145, 10.033, 8.334], [-2.453, 6.376, 8.402], [1.035, 8.573, 9.2], [-0.224, 0.622, 9.976], [1.166, 3.31, 10.039], [0.154, 5.815, 10.229], [-2.292, 7.636, 10.205], [2.916, 5.936, 10.523], [3.756, 3.008, 11.948], [-1.479, 4.896, 12.03], [-3.764, 6.318, 12.038], [1.252, 4.578, 12.415], [0.567, 7.383, 12.48], [0.645, 1.824, 12.629], [3.033, 5.718, 14.064], [-2.105, 7.52, 14.039], [2.348, 3.052, 14.452], [-2.796, 4.838, 14.39], [-0.018, 4.613, 14.848], [-0.026, 10.05, 14.778], [0.621, 1.783, 16.174], [0.662, 7.25, 16.17], [-1.738, 8.753, 16.558], [-1.666, 3.39, 16.612], [2.682, 4.334, 16.979], [-2.306, 6.088, 16.881]]}, "structure_relaxed_in_r2scan": {"lattice_angstrom": [[5.11, 3.613, 0.0], [-5.11, 7.227, 0.0], [0.876, 1.869, 32.359]], "species": ["Zr", "Zr", "Rh", "Rh", "Zr", "Zr", "Zr", "Zr", "Rh", "Rh", "Zr", "Zr", "N", "N", "N", "N", "N", "B", "N", "B", "B", "B", "B", "B", "B", "N", "N", "N", "N", "N", "B", "B", "B", "N", "B", "B", "N", "N", "N", "N", "B", "N", "B", "B", "N", "B", "B", "B", "B", "B", "N", "B", "N", "N", "B", "B", "N", "N", "N", "B", "B", "B", "B", "N", "B", "N", "B", "N", "N", "N", "N", "N", "N", "N", "N", "N", "N", "B", "B", "B", "B", "B", "B", "N", "N", "N", "N", "N", "N", "B", "B", "B", "B", "B", "B", "N", "N", "N", "N", "N", "N", "B", "B", "B", "B", "B", "B", "N", "N", "N", "N", "N", "N", "B", "B", "B", "B", "B", "B", "N", "N", "N", "N", "N", "N", "B", "B", "B", "B", "B", "B", "N", "N", "N", "N", "N", "N", "B", "B", "B", "B", "B", "B", "B", "B", "N", "B", "N", "N", "B", "N", "B", "N", "B", "N", "B", "B", "N", "N", "B", "B", "N", "N", "N", "B", "N", "B", "B", "N", "N", "N", "B", "N", "B", "B", "B", "B", "N", "N", "B", "B", "N", "B", "N", "B", "B", "N", "N", "N", "N", "Zr", "Rh", "Zr", "Rh", "Zr", "Zr", "Zr", "Zr", "Rh", "Rh", "Zr", "Zr", "Zr", "Zr", "Rh", "Rh", "Zr", "Zr", "Zr", "Zr", "Rh", "Rh", "Zr", "Zr"], "cartesian_positions_angstrom": [[-0.721, 8.138, -14.005], [-0.745, 2.649, -13.668], [-1.398, 5.437, -13.568], [3.746, 3.628, -13.464], [-3.754, 6.949, -13.301], [1.352, 5.075, -13.342], [2.142, 2.413, -11.801], [2.176, 7.488, -11.583], [0.021, 9.114, -11.457], [-0.246, 4.068, -11.364], [-1.322, 6.836, -11.294], [4.009, 4.909, -10.43], [2.436, 6.334, -9.673], [0.104, 2.791, -9.616], [2.6, 2.729, -9.588], [-2.532, 6.252, -9.524], [-0.078, 6.241, -9.514], [-3.87, 5.547, -9.524], [-0.013, 10.002, -9.51], [-1.248, 9.164, -9.486], [-1.298, 5.375, -9.419], [1.304, 1.928, -9.491], [1.227, 5.571, -9.413], [2.538, 7.191, -8.355], [-0.005, 3.592, -8.326], [1.25, 8.119, -8.333], [-1.281, 8.129, -8.319], [1.269, 4.52, -8.306], [-1.292, 4.44, -8.284], [1.294, 0.918, -8.3], [-2.548, 7.227, -8.311], [-0.022, 7.236, -8.304], [2.567, 3.645, -8.278], [3.831, 4.478, -8.245], [-0.009, 0.047, -8.253], [-1.289, 1.805, -7.051], [-0.004, 2.702, -7.03], [2.538, 6.32, -7.037], [-2.557, 6.311, -7.018], [-0.016, 6.315, -7.016], [-3.841, 5.413, -7.025], [0.01, 9.932, -7.007], [-1.289, 5.394, -7.006], [-1.278, 9.051, -7.013], [2.549, 2.707, -7.008], [1.277, 1.82, -7.01], [1.275, 5.424, -7.008], [-0.004, 3.606, -5.753], [-2.559, 3.601, -5.75], [-0.006, 7.218, -5.744], [1.274, 8.12, -5.745], [-2.555, 7.227, -5.749], [-1.274, 8.127, -5.751], [-1.284, 4.499, -5.744], [2.55, 3.614, -5.741], [-0.004, 0.007, -5.745], [1.27, 4.513, -5.744], [1.28, 0.907, -5.738], [3.821, 4.513, -5.746], [-1.279, 9.036, -4.47], [-1.28, 5.411, -4.474], [-3.834, 5.421, -4.465], [-1.279, 1.801, -4.477], [-2.554, 6.322, -4.472], [1.283, 5.414, -4.466], [0.001, 2.705, -4.472], [1.279, 1.809, -4.461], [2.553, 2.71, -4.47], [2.554, 6.318, -4.466], [0.002, 6.314, -4.469], [-0.001, 9.941, -4.473], [1.278, 8.13, -3.194], [1.278, 0.903, -3.194], [3.832, 4.517, -3.194], [-1.278, 4.517, -3.194], [-1.278, 8.13, -3.194], [1.278, 4.517, -3.194], [-2.555, 7.227, -3.194], [2.555, 3.613, -3.194], [0.0, 3.613, -3.194], [0.0, 7.227, -3.194], [-5.11, 7.227, -3.194], [-2.555, 3.613, -3.194], [-2.555, 6.323, -1.916], [2.555, 2.71, -1.916], [0.0, 2.71, -1.916], [0.0, 6.323, -1.916], [0.0, 9.936, -1.916], [2.555, 6.323, -1.916], [-1.278, 9.033, -1.916], [-1.278, 1.807, -1.916], [1.278, 5.42, -1.916], [-3.832, 5.42, -1.916], [1.278, 1.807, -1.916], [-1.278, 5.42, -1.916], [-1.278, 8.13, -0.639], [3.832, 4.517, -0.639], [1.278, 4.517, -0.639], [1.278, 8.13, -0.639], [1.278, 0.903, -0.639], [-1.278, 4.517, -0.639], [-5.11, 7.227, -0.639], [0.0, 3.613, -0.639], [-2.555, 3.613, -0.639], [-2.555, 7.227, -0.639], [2.555, 3.613, -0.639], [0.0, 7.227, -0.639], [0.0, 9.936, 0.639], [0.0, 2.71, 0.639], [2.555, 6.323, 0.639], [-2.555, 6.323, 0.639], [2.555, 2.71, 0.639], [0.0, 6.323, 0.639], [1.278, 1.807, 0.639], [1.278, 5.42, 0.639], [-1.278, 5.42, 0.639], [-1.278, 9.033, 0.639], [-1.278, 1.807, 0.639], [-3.832, 5.42, 0.639], [1.278, 0.903, 1.916], [1.278, 4.517, 1.916], [-1.278, 4.517, 1.916], [-1.278, 8.13, 1.916], [3.832, 4.517, 1.916], [1.278, 8.13, 1.916], [2.555, 3.613, 1.916], [-2.555, 3.613, 1.916], [0.0, 7.227, 1.916], [-5.11, 7.227, 1.916], [0.0, 3.613, 1.916], [-2.555, 7.227, 1.916], [2.555, 2.71, 3.194], [2.555, 6.323, 3.194], [0.0, 6.323, 3.194], [0.0, 9.936, 3.194], [0.0, 2.71, 3.194], [-2.555, 6.323, 3.194], [-1.278, 1.807, 3.194], [-1.278, 5.42, 3.194], [-3.832, 5.42, 3.194], [1.278, 1.807, 3.194], [1.278, 5.42, 3.194], [-1.278, 9.033, 3.194], [-0.003, 7.229, 4.468], [-0.002, 3.614, 4.469], [-1.283, 8.132, 4.466], [2.552, 3.617, 4.462], [1.276, 8.129, 4.469], [3.828, 4.514, 4.473], [-2.558, 3.617, 4.471], [1.269, 0.901, 4.465], [-0.006, -0.007, 4.469], [-1.278, 4.516, 4.476], [-2.556, 7.225, 4.477], [1.279, 4.52, 4.474], [-1.282, 9.038, 5.743], [1.267, 1.806, 5.713], [-0.0, 6.317, 5.734], [-0.007, 2.718, 5.74], [-1.291, 1.813, 5.741], [-1.277, 5.437, 5.742], [2.558, 6.323, 5.744], [-0.011, 9.937, 5.75], [2.54, 2.713, 5.743], [1.279, 5.433, 5.744], [-2.551, 6.32, 5.762], [-3.832, 5.424, 5.776], [0.013, 7.285, 6.976], [1.285, 8.103, 6.986], [-3.851, 8.067, 6.992], [-1.285, 8.152, 7.01], [0.004, 3.639, 7.028], [3.807, 4.516, 7.027], [2.539, 3.621, 7.029], [5.076, 3.596, 7.042], [-2.552, 3.642, 7.043], [-2.555, 7.21, 7.069], [1.279, 4.521, 7.046], [-1.26, 4.538, 7.067], [1.234, 1.866, 8.021], [-1.234, 5.617, 8.187], [0.025, 2.669, 8.213], [-1.313, 9.12, 8.299], [0.062, 6.366, 8.245], [-1.235, 1.848, 8.257], [1.314, 5.528, 8.258], [2.59, 6.337, 8.32], [2.45, 2.589, 8.33], [-0.159, 10.055, 8.331], [-2.449, 6.402, 8.405], [1.013, 8.598, 9.158], [-0.271, 0.59, 10.017], [1.155, 3.324, 10.026], [0.155, 5.795, 10.243], [-2.205, 7.546, 10.26], [2.915, 6.004, 10.546], [3.693, 3.009, 11.965], [-1.475, 4.933, 12.127], [-3.78, 6.312, 12.13], [1.274, 4.501, 12.446], [0.617, 7.318, 12.551], [0.702, 1.761, 12.573], [3.073, 5.727, 14.125], [-2.038, 7.519, 14.148], [2.331, 2.972, 14.497], [-2.767, 4.844, 14.481], [0.068, 4.643, 14.884], [0.012, 10.04, 14.773], [0.684, 1.768, 16.31], [0.741, 7.248, 16.255], [-1.62, 8.791, 16.624], [-1.552, 3.379, 16.662], [2.729, 4.294, 16.998], [-2.215, 6.082, 16.969]]}}, {"contact_face": "(101)", "contact_strains_percent": [4.7, -5.4], "area_angstrom2": 55.4, "formula": "B89N90Rh13Zr24", "electron_barrier_eV": 3.11, "hole_barrier_eV": 2.67, "interface_energy_J_per_m2": 2.78, "rough_electron_barriers_at_the_semiconductors_upper_and_lower_faces_from_the_field_in_its_middle_eV": [3.04, 3.18], "k_mesh": [6, 4, 1], "largest_force_eV_per_angstrom": 0.184, "relaxation_settled": true, "thickest_mixed_layer_angstrom": 0.0, "contact_atoms": 37, "contact_atoms_over_3.6_angstrom_from_the_semiconductors": 25, "structure_from_the_learned_potential": {"lattice_angstrom": [[-5.11, 0.0, 0.0], [-2.555, -10.84, 0.0], [-0.216, -4.705, 32.796]], "species": ["Zr", "Zr", "Rh", "Rh", "Zr", "Zr", "Zr", "Zr", "Zr", "Rh", "Rh", "Zr", "N", "N", "N", "N", "B", "B", "N", "B", "N", "B", "B", "B", "B", "N", "N", "N", "B", "N", "N", "B", "B", "N", "B", "B", "N", "N", "B", "N", "B", "B", "N", "B", "B", "N", "N", "B", "B", "N", "N", "N", "B", "N", "N", "B", "B", "B", "N", "N", "N", "N", "N", "N", "N", "B", "B", "B", "B", "B", "B", "N", "N", "N", "N", "N", "N", "B", "B", "B", "B", "B", "B", "N", "N", "N", "N", "N", "N", "B", "B", "B", "B", "B", "B", "N", "N", "N", "N", "N", "N", "B", "B", "B", "B", "B", "B", "N", "N", "N", "N", "N", "N", "B", "B", "B", "B", "B", "B", "N", "N", "N", "N", "N", "N", "B", "B", "B", "B", "B", "B", "B", "N", "B", "B", "N", "B", "N", "N", "N", "N", "B", "B", "N", "N", "N", "B", "B", "B", "N", "B", "B", "N", "N", "B", "B", "B", "N", "B", "B", "N", "N", "B", "N", "N", "N", "B", "N", "B", "N", "B", "B", "N", "B", "N", "B", "B", "N", "N", "B", "B", "B", "B", "N", "N", "B", "N", "N", "B", "N", "N", "Rh", "Zr", "Zr", "Zr", "Rh", "Zr", "Rh", "Zr", "Zr", "Rh", "Rh", "Zr", "Zr", "Zr", "Zr", "Rh", "Rh", "Zr", "Zr", "Zr", "Zr", "Rh", "Rh", "Zr", "Zr"], "cartesian_positions_angstrom": [[-3.734, -0.925, -12.832], [-4.985, -6.548, -12.397], [-3.736, -4.037, -12.475], [-4.932, -9.252, -12.122], [-1.161, -3.199, -12.148], [-2.408, -8.54, -11.824], [-1.235, -0.308, -10.534], [-2.63, -5.74, -10.254], [-3.625, -2.468, -10.264], [-6.393, -10.619, -10.153], [-5.27, -4.718, -10.244], [-5.12, -7.796, -9.218], [-6.442, -6.337, -8.395], [-3.762, -6.353, -8.381], [-3.852, -9.947, -8.331], [-1.298, -2.711, -8.273], [-5.144, -3.524, -8.233], [-2.528, -10.68, -8.22], [-6.36, -9.881, -8.212], [-5.129, -10.741, -8.192], [-3.844, -2.749, -8.189], [-2.547, -7.097, -8.117], [-2.544, -3.492, -8.111], [-3.855, -5.456, -7.077], [-6.379, -5.461, -7.08], [-5.129, -4.55, -7.071], [-5.108, -0.887, -7.056], [-2.555, -4.555, -7.037], [-1.272, -1.783, -7.037], [-2.557, -0.916, -7.022], [-2.547, -8.142, -7.018], [-3.842, -9.036, -6.997], [-3.839, -1.779, -6.992], [-5.099, -8.191, -6.97], [-6.364, -9.0, -6.955], [-5.102, -7.242, -5.761], [-3.837, -6.328, -5.76], [-6.385, -6.339, -5.773], [-5.113, -3.619, -5.737], [-1.276, -2.705, -5.755], [-2.554, -10.846, -5.716], [-2.56, -7.222, -5.72], [-3.821, -9.95, -5.735], [-2.552, -3.612, -5.725], [-5.108, -10.842, -5.712], [-3.837, -2.708, -5.739], [-6.395, -9.951, -5.72], [-3.833, -5.424, -4.469], [-6.382, -5.429, -4.475], [-5.109, -4.516, -4.477], [-5.112, -0.91, -4.466], [-2.559, -8.123, -4.461], [-1.277, -1.807, -4.455], [-2.553, -4.515, -4.475], [-2.554, -0.906, -4.463], [-3.838, -9.026, -4.451], [-3.832, -1.806, -4.451], [-6.384, -9.026, -4.45], [-5.111, -8.12, -4.461], [-1.278, -2.71, -3.194], [-3.832, -9.936, -3.194], [-3.832, -2.71, -3.194], [-6.387, -9.936, -3.194], [-6.387, -6.323, -3.194], [-3.832, -6.323, -3.194], [0.0, 0.0, -3.194], [-2.555, -7.227, -3.194], [-2.555, 0.0, -3.194], [-5.11, -7.227, -3.194], [-5.11, -3.613, -3.194], [-2.555, -3.613, -3.194], [-5.11, -0.903, -1.916], [-2.555, -8.13, -1.916], [-2.555, -0.903, -1.916], [-5.11, -8.13, -1.916], [-5.11, -4.517, -1.916], [-2.555, -4.517, -1.916], [-6.387, -9.033, -1.916], [-1.278, -5.42, -1.916], [-3.832, -9.033, -1.916], [-3.832, -5.42, -1.916], [-3.832, -1.807, -1.916], [-1.278, -1.807, -1.916], [-6.387, -9.936, -0.639], [-6.387, -6.323, -0.639], [-3.832, -9.936, -0.639], [-3.832, -6.323, -0.639], [-3.832, -2.71, -0.639], [-1.278, -2.71, -0.639], [-5.11, -7.227, -0.639], [-5.11, -3.613, -0.639], [-2.555, -7.227, -0.639], [-2.555, -3.613, -0.639], [-2.555, 0.0, -0.639], [0.0, 0.0, -0.639], [-5.11, -8.13, 0.639], [-5.11, -4.517, 0.639], [-2.555, -8.13, 0.639], [-2.555, -4.517, 0.639], [-2.555, -0.903, 0.639], [-5.11, -0.903, 0.639], [-3.832, -5.42, 0.639], [-3.832, -1.807, 0.639], [-1.278, -5.42, 0.639], [-1.278, -1.807, 0.639], [-3.832, -9.033, 0.639], [-6.387, -9.033, 0.639], [-3.832, -6.323, 1.916], [-3.832, -2.71, 1.916], [-6.387, -6.323, 1.916], [-1.278, -2.71, 1.916], [-3.832, -9.936, 1.916], [-6.387, -9.936, 1.916], [-2.555, -3.613, 1.916], [-2.555, 0.0, 1.916], [-5.11, -3.613, 1.916], [0.0, 0.0, 1.916], [-2.555, -7.227, 1.916], [-5.11, -7.227, 1.916], [-2.555, -4.517, 3.194], [-2.555, -0.903, 3.194], [-5.11, -4.517, 3.194], [-5.11, -0.903, 3.194], [-2.555, -8.13, 3.194], [-5.11, -8.13, 3.194], [-1.278, -1.807, 3.194], [-3.832, -9.033, 3.194], [-3.832, -1.807, 3.194], [-6.387, -9.033, 3.194], [-1.278, -5.42, 3.194], [-3.832, -5.42, 3.194], [-5.112, -10.848, 4.45], [-3.837, -9.938, 4.464], [-5.111, -7.224, 4.456], [-2.555, -10.842, 4.449], [-6.387, -9.938, 4.464], [-2.556, -7.223, 4.454], [-6.39, -6.32, 4.469], [-3.829, -2.72, 4.466], [-1.279, -2.718, 4.466], [-3.833, -6.322, 4.468], [-2.552, -3.618, 4.462], [-5.11, -3.614, 4.461], [-2.554, -0.917, 5.729], [-5.114, -8.131, 5.728], [-5.107, -0.915, 5.728], [-3.839, -9.028, 5.717], [-6.386, -9.034, 5.724], [-3.831, -1.82, 5.726], [-2.557, -8.132, 5.741], [-1.272, -1.818, 5.73], [-1.279, -5.419, 5.743], [-5.114, -4.525, 5.75], [-2.555, -4.52, 5.758], [-3.833, -5.415, 5.737], [-5.104, -10.852, 6.974], [-2.556, -10.846, 6.975], [-3.828, -9.942, 6.985], [-5.116, -7.229, 6.984], [-2.558, -7.214, 6.992], [-6.39, -9.955, 6.999], [-3.834, -2.727, 7.014], [-5.105, -3.625, 7.018], [-6.392, -6.324, 7.026], [-3.838, -6.323, 7.023], [-1.268, -2.731, 7.033], [-2.552, -3.62, 7.033], [-5.117, -8.186, 8.241], [-3.835, -9.038, 8.247], [-2.545, -0.936, 8.252], [-3.839, -1.799, 8.26], [-6.388, -9.06, 8.273], [-5.118, -0.9, 8.269], [-1.265, -1.818, 8.293], [-2.554, -8.159, 8.317], [-1.276, -5.416, 8.337], [-3.841, -5.418, 8.334], [-5.11, -4.531, 8.354], [-2.558, -4.526, 8.373], [-2.561, -7.072, 9.362], [-5.1, -10.794, 9.412], [-5.11, -7.286, 9.435], [-2.577, -10.726, 9.462], [-3.864, -9.924, 9.515], [-3.835, -2.662, 9.538], [-5.08, -3.51, 9.549], [-3.852, -6.422, 9.55], [-6.378, -6.419, 9.555], [-2.58, -3.498, 9.587], [-6.37, -9.986, 9.589], [-1.261, -2.724, 9.627], [-1.254, -0.877, 11.033], [-5.059, -9.226, 11.397], [-3.798, -1.399, 11.436], [-5.159, -6.201, 11.453], [-3.52, -4.101, 11.817], [-1.128, -3.269, 12.137], [-2.752, -8.407, 12.877], [-2.548, -5.901, 13.631], [-1.114, -0.312, 13.594], [-6.198, -10.541, 13.906], [-5.118, -5.048, 14.02], [-5.053, -7.937, 14.267], [-3.739, -2.604, 14.347], [-1.257, -3.382, 15.907], [-2.534, -8.858, 15.761], [-6.44, -6.323, 16.084], [-5.086, -0.867, 16.17], [-3.861, -5.46, 16.564], [-2.551, -0.185, 16.515], [-3.867, -2.785, 18.023], [-5.106, -8.128, 17.785], [-2.584, -7.516, 18.227], [-1.326, -1.908, 18.454], [-1.353, -4.852, 18.641], [-2.582, -10.371, 18.642]]}, "structure_relaxed_in_r2scan": {"lattice_angstrom": [[-5.11, 0.0, 0.0], [-2.555, -10.84, 0.0], [-0.283, -4.537, 32.819]], "species": ["Zr", "Zr", "Rh", "Rh", "Zr", "Zr", "Zr", "Zr", "Zr", "Rh", "Rh", "Zr", "N", "N", "N", "N", "B", "B", "N", "B", "N", "B", "B", "B", "B", "N", "N", "N", "B", "N", "N", "B", "B", "N", "B", "B", "N", "N", "B", "N", "B", "B", "N", "B", "B", "N", "N", "B", "B", "N", "N", "N", "B", "N", "N", "B", "B", "B", "N", "N", "N", "N", "N", "N", "N", "B", "B", "B", "B", "B", "B", "N", "N", "N", "N", "N", "N", "B", "B", "B", "B", "B", "B", "N", "N", "N", "N", "N", "N", "B", "B", "B", "B", "B", "B", "N", "N", "N", "N", "N", "N", "B", "B", "B", "B", "B", "B", "N", "N", "N", "N", "N", "N", "B", "B", "B", "B", "B", "B", "N", "N", "N", "N", "N", "N", "B", "B", "B", "B", "B", "B", "B", "N", "B", "B", "N", "B", "N", "N", "N", "N", "B", "B", "N", "N", "N", "B", "B", "B", "N", "B", "B", "N", "N", "B", "B", "B", "N", "B", "B", "N", "N", "B", "N", "N", "N", "B", "N", "B", "N", "B", "B", "N", "B", "N", "B", "B", "N", "N", "B", "B", "B", "B", "N", "N", "B", "N", "N", "B", "N", "N", "Rh", "Zr", "Zr", "Zr", "Rh", "Zr", "Rh", "Zr", "Zr", "Rh", "Rh", "Zr", "Zr", "Zr", "Zr", "Rh", "Rh", "Zr", "Zr", "Zr", "Zr", "Rh", "Rh", "Zr", "Zr"], "cartesian_positions_angstrom": [[-3.834, -1.075, -12.808], [-4.988, -6.712, -12.404], [-3.826, -4.174, -12.37], [-4.96, -9.422, -12.184], [-1.281, -3.336, -12.054], [-2.475, -8.62, -11.738], [-1.298, -0.578, -10.577], [-2.666, -5.855, -10.318], [-3.842, -2.482, -10.278], [-6.438, -10.684, -10.206], [-5.338, -4.937, -10.104], [-5.12, -7.848, -9.176], [-6.426, -6.307, -8.397], [-3.754, -6.332, -8.395], [-3.864, -9.93, -8.332], [-1.301, -2.699, -8.288], [-5.154, -3.571, -8.272], [-2.535, -10.676, -8.26], [-6.372, -9.848, -8.225], [-5.146, -10.716, -8.21], [-3.837, -2.771, -8.211], [-2.538, -7.088, -8.13], [-2.531, -3.44, -8.05], [-3.844, -5.442, -7.098], [-6.368, -5.445, -7.082], [-5.116, -4.548, -7.065], [-5.107, -0.872, -7.055], [-2.544, -4.535, -7.047], [-1.276, -1.763, -7.06], [-2.565, -0.886, -7.033], [-2.548, -8.118, -7.012], [-3.844, -9.021, -7.0], [-3.843, -1.766, -7.025], [-5.098, -8.181, -6.954], [-6.367, -8.988, -6.964], [-5.099, -7.231, -5.771], [-3.83, -6.318, -5.768], [-6.381, -6.326, -5.765], [-5.11, -3.614, -5.758], [-1.273, -2.699, -5.754], [-2.555, -10.829, -5.735], [-2.555, -7.208, -5.731], [-3.825, -9.942, -5.733], [-2.551, -3.602, -5.731], [-5.113, -10.828, -5.729], [-3.835, -2.7, -5.745], [-6.395, -9.937, -5.714], [-3.834, -5.422, -4.486], [-6.383, -5.423, -4.485], [-5.109, -4.518, -4.479], [-5.111, -0.908, -4.47], [-2.557, -8.124, -4.465], [-1.274, -1.81, -4.472], [-2.554, -4.516, -4.476], [-2.555, -0.91, -4.468], [-3.835, -9.028, -4.464], [-3.837, -1.808, -4.466], [-6.388, -9.028, -4.458], [-5.11, -8.127, -4.459], [-1.278, -2.71, -3.194], [-3.832, -9.936, -3.194], [-3.832, -2.71, -3.194], [-6.387, -9.936, -3.194], [-6.387, -6.323, -3.194], [-3.832, -6.323, -3.194], [0.0, 0.0, -3.194], [-2.555, -7.227, -3.194], [-2.555, 0.0, -3.194], [-5.11, -7.227, -3.194], [-5.11, -3.613, -3.194], [-2.555, -3.613, -3.194], [-5.11, -0.903, -1.916], [-2.555, -8.13, -1.916], [-2.555, -0.903, -1.916], [-5.11, -8.13, -1.916], [-5.11, -4.517, -1.916], [-2.555, -4.517, -1.916], [-6.387, -9.033, -1.916], [-1.278, -5.42, -1.916], [-3.832, -9.033, -1.916], [-3.832, -5.42, -1.916], [-3.832, -1.807, -1.916], [-1.278, -1.807, -1.916], [-6.387, -9.936, -0.639], [-6.387, -6.323, -0.639], [-3.832, -9.936, -0.639], [-3.832, -6.323, -0.639], [-3.832, -2.71, -0.639], [-1.278, -2.71, -0.639], [-5.11, -7.227, -0.639], [-5.11, -3.613, -0.639], [-2.555, -7.227, -0.639], [-2.555, -3.613, -0.639], [-2.555, 0.0, -0.639], [0.0, 0.0, -0.639], [-5.11, -8.13, 0.639], [-5.11, -4.517, 0.639], [-2.555, -8.13, 0.639], [-2.555, -4.517, 0.639], [-2.555, -0.903, 0.639], [-5.11, -0.903, 0.639], [-3.832, -5.42, 0.639], [-3.832, -1.807, 0.639], [-1.278, -5.42, 0.639], [-1.278, -1.807, 0.639], [-3.832, -9.033, 0.639], [-6.387, -9.033, 0.639], [-3.832, -6.323, 1.916], [-3.832, -2.71, 1.916], [-6.387, -6.323, 1.916], [-1.278, -2.71, 1.916], [-3.832, -9.936, 1.916], [-6.387, -9.936, 1.916], [-2.555, -3.613, 1.916], [-2.555, 0.0, 1.916], [-5.11, -3.613, 1.916], [0.0, 0.0, 1.916], [-2.555, -7.227, 1.916], [-5.11, -7.227, 1.916], [-2.555, -4.517, 3.194], [-2.555, -0.903, 3.194], [-5.11, -4.517, 3.194], [-5.11, -0.903, 3.194], [-2.555, -8.13, 3.194], [-5.11, -8.13, 3.194], [-1.278, -1.807, 3.194], [-3.832, -9.033, 3.194], [-3.832, -1.807, 3.194], [-6.387, -9.033, 3.194], [-1.278, -5.42, 3.194], [-3.832, -5.42, 3.194], [-5.113, -10.84, 4.462], [-3.834, -9.937, 4.463], [-5.111, -7.223, 4.467], [-2.557, -10.843, 4.465], [-6.391, -9.935, 4.468], [-2.552, -7.218, 4.466], [-6.386, -6.318, 4.47], [-3.829, -2.711, 4.47], [-1.278, -2.714, 4.475], [-3.832, -6.322, 4.47], [-2.554, -3.617, 4.479], [-5.108, -3.612, 4.473], [-2.556, -0.909, 5.733], [-5.112, -8.123, 5.738], [-5.111, -0.912, 5.736], [-3.835, -9.027, 5.731], [-6.391, -9.025, 5.737], [-3.833, -1.818, 5.746], [-2.559, -8.12, 5.745], [-1.278, -1.816, 5.753], [-1.273, -5.412, 5.756], [-5.106, -4.511, 5.761], [-2.554, -4.52, 5.765], [-3.834, -5.416, 5.756], [-5.112, -10.838, 6.987], [-2.564, -10.84, 6.994], [-3.835, -9.936, 6.991], [-5.117, -7.214, 7.01], [-2.555, -7.198, 7.003], [-6.399, -9.939, 7.003], [-3.832, -2.713, 7.024], [-5.11, -3.609, 7.049], [-6.39, -6.304, 7.03], [-3.836, -6.313, 7.032], [-1.278, -2.715, 7.05], [-2.556, -3.617, 7.059], [-5.12, -8.175, 8.252], [-3.843, -9.028, 8.265], [-2.546, -0.911, 8.264], [-3.834, -1.778, 8.284], [-6.389, -9.042, 8.291], [-5.112, -0.88, 8.283], [-1.265, -1.799, 8.329], [-2.563, -8.144, 8.311], [-1.279, -5.391, 8.364], [-3.844, -5.404, 8.366], [-5.107, -4.512, 8.372], [-2.564, -4.51, 8.383], [-2.575, -7.065, 9.374], [-5.103, -10.773, 9.411], [-5.114, -7.303, 9.483], [-2.556, -10.726, 9.482], [-3.858, -9.926, 9.527], [-3.826, -2.622, 9.528], [-5.068, -3.495, 9.594], [-3.862, -6.405, 9.567], [-6.392, -6.403, 9.548], [-2.582, -3.498, 9.639], [-6.367, -9.971, 9.576], [-1.255, -2.706, 9.634], [-1.225, -0.791, 11.058], [-5.079, -9.234, 11.413], [-3.786, -1.518, 11.516], [-5.283, -6.163, 11.448], [-3.487, -4.226, 11.765], [-1.137, -3.262, 12.096], [-2.806, -8.541, 13.011], [-2.564, -5.986, 13.665], [-1.159, -0.402, 13.619], [-6.25, -10.575, 14.032], [-5.069, -5.177, 14.056], [-5.111, -8.015, 14.284], [-3.789, -2.677, 14.342], [-1.268, -3.462, 15.909], [-2.566, -8.9, 15.906], [-6.47, -6.374, 16.162], [-5.15, -0.946, 16.19], [-3.926, -5.521, 16.633], [-2.617, -0.218, 16.564], [-3.947, -2.813, 18.033], [-5.224, -8.26, 17.89], [-2.718, -7.474, 18.313], [-1.389, -1.974, 18.437], [-1.49, -4.835, 18.665], [-2.685, -10.424, 18.71]]}}], "notes_on_the_results": {"notes": ["the search could add or remove atoms at the chemical potentials given, as if from a reservoir, and the interface energy includes what that gained; had the two crystals been their only source, with pure elements left over, the same cells would give 2.92 J/m², or less if those elements reacted in turn"]}, "run_times": ["structure search with the learned potential PET-MAD, 2 runs (214 to 216 atoms): 1,173 to 1,185 s each on 16 vCPUs (AMD EPYC).", "r²SCAN relaxation in our DFT code, 2 runs (214 to 216 atoms): 364 to 1,024 s each on 16 vCPUs (Intel Xeon).", "r²SCAN single point in our DFT code (214 atoms): 1,065 s on 16 vCPUs (Intel Xeon).", "r²SCAN single point in our DFT code (216 atoms): 262 s on 16 vCPUs (Intel Xeon)."]}